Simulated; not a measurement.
{"material": "amorphous SiO₂/largely crystalline HfO₂ with an oxide layer of Tb", "family": "dipole layers between amorphous silica and largely crystalline hafnia", "design": {"dopant": "Tb", "codopant": null, "share": 50}, "added_cations_1e14_per_cm2": {"Tb": 7.26}, "method": "Learned potentials made this structure. NEP89 quenched the two films, and PET-MAD relaxed them, and then, with every mass set to 25 u, melted the middle of the stack at 5000 K, held it at 3200 K for 4.5 ps, cooled it to 1400 K in 9 ps and then to 100 K, and relaxed it. r²SCAN in our DFT code at 500 eV (PAW, Γ point, dipole correction) then relaxed it for up to 12 steps, towards 0.12 eV/Å. Atoms tagged 0 stayed where the potentials put them, and those tagged 2 moved as one body. The undoped stacks' and crystalline oxides' values were calculated beforehand in our DFT code, with the same PAW files. A threshold shift is the vacuum step of a blank, which is the same stack with a layer of HfO₂, less this stack's. The learned potential is poor for open 4f shells, so it melted Y in place of Tb, and only the DFT relaxation tells the two apart. There Tb is trivalent, with its 4f electrons held in the core, so their levels are left out of the gap.", "check_against_measurements": "This method missed its check: for six elements, differences between mean shifts were 0.32 V off, where 0.25 was allowed and predicting no change gives 0.44. That supports a large change's direction, and not its size. The other quantities are unchecked. No measured shift was compared for Tb.", "limits": "There is no silicon channel, gate metal or fixed charge, and the layer was put at the interface by hand. The potentials have no explicit long-range electrostatics. PET-MAD's energies favour large dipoles more than r²SCAN's do, so it probably exaggerates differences between layers. The slab's free faces can set its gap. The melt's height is fixed by an assumed volume for each oxide, which the added thickness mostly repeats.", "note": "This is one small glass. Its step scatters from glass to glass by 0.6 to 1.2 V, depending on the layer, so only the mean of many is a prediction. A state's shares are as our DFT code divides it among the atoms, and another division would give other shares.", "caution": "Some of these results are doubtful; see the notes after them.", "zero_of_the_shifts": "The blank only adds HfO₂ to HfO₂, which should shift nothing, yet its vacuum step lies 0.26 ± 0.05 V from that of the stack with no layer, for an unknown cause. So the zero of these shifts is unsure by about that much, and those from the blank were mostly more negative than the measured ones.", "threshold_shift_of_all_cells_V": {"mean": -0.387, "standard_error": 0.08, "cells": 128, "mean_from_the_stack_with_no_layer": -0.123}, "r2SCAN": {"vacuum_step_hafnia_less_silica_eV": -1.294, "slab_gap_eV": 4.065, "highest_filled_state_shares": {"Si": 0.0, "O": 0.94, "Hf": 0.04, "Tb": 0.02}, "lowest_empty_state_shares": {"Si": 0.0, "O": 0.4, "Hf": 0.6, "Tb": 0.01}, "threshold_shift_V": -0.558, "largest_force_left_eV_per_angstrom": 0.095, "dopants": {"Tb": {"effective_coordination_number": 5.28, "oxygen_bond_angstrom": 2.264, "share_of_its_oxygens_on_Si": 0.29, "share_of_its_oxygens_on_Hf": 0.74}}, "Si_O_Si_bridges": 43, "oxygens_on_one_Si": 10, "O_O_bonds": 0}, "structure_from_the_learned_potentials": {"cell_angstrom": [10.5, 10.5, 29.0], "elements": "Si Si Si O O O O O Si O O O O O O O O O Si O Si O O O Si O O O O O Si O Si O O Si Si O Si Si Si O O O Si O O O Si O O Si O Si Si O O O O O O O O Si O O O Si Si O Si Si Hf O O Hf Hf O Hf O O O O O O Hf O Hf O Hf Hf O O Hf Hf O O O O Hf O O Hf O O O O Hf Hf Hf O Hf O O O O O Hf O O O O O Hf O Hf Hf O Hf O O O Hf O Hf O O O O O Hf O O O Tb Tb O Tb O O O O Tb Tb O O Tb O O Tb O O Tb O", "tags": "10100011001001011011010010101011010110001111011001101101000110010101100012212221222112122222121212221112112111221111212111212122111122222121112111111111111111111111", "positions_angstrom": [[5.34, 9.604, 10.509], [5.356, 6.507, 5.734], [5.448, 1.755, 9.093], [4.18, 5.397, 5.574], [1.628, 4.806, 5.502], [1.114, 8.47, 7.669], [4.611, 2.666, 10.154], [5.252, 3.899, 12.379], [8.049, 5.33, 5.946], [6.78, 2.412, 8.399], [3.161, 1.502, 12.435], [6.089, 2.103, 5.882], [2.906, 4.525, 7.798], [2.794, 4.438, 11.806], [0.042, 10.028, 5.87], [8.89, 3.208, 11.548], [1.789, 9.897, 12.282], [6.75, 5.894, 5.141], [3.084, 5.568, 8.994], [5.996, 9.475, 11.999], [1.043, 8.726, 6.076], [5.474, 8.228, 9.639], [2.514, 9.02, 5.517], [9.442, 9.755, 8.202], [0.506, 1.663, 9.424], [4.476, 9.098, 7.421], [1.852, 7.125, 11.995], [7.927, 3.803, 6.455], [3.771, 9.929, 10.66], [8.487, 1.21, 6.652], [9.856, 4.145, 10.609], [1.868, 1.076, 10.07], [0.017, 8.71, 8.826], [0.156, 5.057, 11.712], [3.513, 2.834, 5.861], [2.705, 0.429, 11.322], [9.126, 1.553, 11.703], [0.571, 7.324, 5.416], [4.574, 1.642, 6.234], [4.758, 7.742, 8.255], [4.3, 4.004, 11.12], [9.764, 1.033, 10.302], [5.989, 0.384, 9.772], [6.432, 7.996, 16.372], [0.358, 5.767, 5.855], [0.407, 3.243, 9.757], [0.701, 8.945, 10.264], [5.62, 6.753, 7.317], [9.351, 6.058, 8.381], [10.296, 8.369, 12.912], [8.993, 4.974, 9.532], [4.083, 9.208, 5.84], [4.34, 5.178, 9.957], [1.685, 5.582, 11.436], [9.804, 0.37, 7.074], [9.611, 7.418, 9.155], [4.896, 7.964, 5.115], [0.142, 5.61, 7.476], [4.504, 1.344, 7.839], [7.692, 0.906, 11.986], [1.714, 5.698, 9.823], [0.369, 1.413, 7.778], [4.37, 0.25, 5.416], [6.282, 3.745, 17.303], [9.456, 5.36, 5.12], [3.718, 4.928, 15.326], [3.315, 7.041, 8.421], [0.945, 8.533, 11.82], [6.766, 0.032, 12.989], [8.207, 6.273, 7.267], [3.06, 4.377, 6.174], [7.349, 2.369, 6.863], [9.732, 5.951, 16.477], [9.872, 5.162, 23.828], [6.375, 7.968, 23.884], [2.591, 9.617, 16.951], [1.125, 9.12, 23.453], [9.874, 10.412, 23.83], [8.123, 3.869, 23.457], [0.799, 5.965, 18.106], [1.124, 7.65, 22.062], [1.122, 5.125, 21.87], [2.872, 5.162, 23.824], [6.663, 8.889, 19.234], [2.079, 3.761, 17.757], [2.874, 1.286, 22.354], [8.579, 5.403, 14.893], [8.126, 9.119, 23.457], [6.37, 2.719, 23.885], [6.373, 1.283, 22.359], [1.123, 3.87, 23.452], [8.121, 2.398, 22.071], [6.425, 0.862, 20.219], [2.874, 6.536, 22.354], [6.613, 7.178, 18.144], [4.632, 10.375, 21.872], [6.341, 5.984, 20.07], [2.874, 7.972, 23.88], [4.629, 5.126, 21.872], [4.624, 3.869, 23.454], [1.024, 1.26, 18.055], [10.224, 3.872, 16.493], [8.108, 10.312, 19.727], [8.124, 7.649, 22.068], [2.936, 2.373, 15.399], [2.656, 6.392, 20.151], [8.123, 5.122, 21.874], [1.887, 4.177, 15.742], [4.725, 6.608, 15.784], [3.238, 2.362, 18.491], [4.626, 7.65, 22.066], [9.871, 1.283, 22.357], [10.146, 6.266, 20.285], [10.118, 3.562, 19.298], [10.104, 9.135, 19.621], [3.02, 3.787, 20.021], [8.123, 10.373, 21.875], [0.951, 7.678, 19.154], [6.373, 5.16, 23.831], [8.438, 6.353, 18.08], [7.708, 3.44, 18.072], [4.598, 6.71, 18.212], [1.122, 10.375, 21.87], [9.602, 2.302, 17.658], [9.877, 7.971, 23.88], [0.985, 0.196, 19.757], [4.627, 9.12, 23.455], [1.121, 2.398, 22.063], [1.201, 4.714, 19.641], [1.014, 8.448, 17.307], [9.387, 7.784, 15.725], [3.995, 0.505, 17.801], [6.375, 6.533, 22.358], [4.624, 2.4, 22.065], [9.873, 6.534, 22.356], [6.374, 10.41, 23.833], [2.875, 10.412, 23.823], [5.921, 1.048, 13.947], [2.872, 2.722, 23.878], [1.0, 6.026, 15.397], [4.412, 5.318, 19.67], [1.601, 10.194, 15.371], [9.874, 2.721, 23.882], [5.653, 6.742, 14.146], [4.692, 10.026, 19.7], [7.172, 0.624, 15.903], [5.01, 3.597, 18.428], [9.336, 3.447, 14.266], [7.578, 9.711, 14.134], [2.865, 1.158, 20.173], [9.735, 1.113, 20.247], [3.428, 8.176, 15.945], [7.62, 7.485, 14.438], [1.563, 1.328, 13.946], [8.887, 1.84, 15.732], [2.431, 9.189, 19.266], [0.809, 8.134, 14.888], [8.295, 0.637, 17.93], [6.053, 2.663, 16.12], [8.402, 4.891, 19.703], [6.208, 5.295, 16.833], [10.032, 1.454, 13.013], [4.703, 2.932, 14.225], [0.921, 3.436, 14.158]]}, "structure_after_r2SCAN": {"cell_angstrom": [10.5, 10.5, 29.0], "elements": "Si Si Si O O O O O Si O O O O O O O O O Si O Si O O O Si O O O O O Si O Si O O Si Si O Si Si Si O O O Si O O O Si O O Si O Si Si O O O O O O O O Si O O O Si Si O Si Si Hf O O Hf Hf O Hf O O O O O O Hf O Hf O Hf Hf O O Hf Hf O O O O Hf O O Hf O O O O Hf Hf Hf O Hf O O O O O Hf O O O O O Hf O Hf Hf O Hf O O O Hf O Hf O O O O O Hf O O O Tb Tb O Tb O O O O Tb Tb O O Tb O O Tb O O Tb O", "tags": "10100011001001011011010010101011010110001111011001101101000110010101100012212221222112122222121212221112112111221111212111212122111122222121112111111111111111111111", "positions_angstrom": [[5.342, 9.561, 10.497], [5.356, 6.507, 5.734], [5.443, 1.752, 9.086], [4.18, 5.397, 5.574], [1.628, 4.806, 5.502], [1.114, 8.47, 7.669], [4.576, 2.664, 10.108], [5.306, 3.824, 12.305], [8.049, 5.33, 5.946], [6.78, 2.412, 8.399], [3.143, 1.377, 12.516], [6.089, 2.103, 5.882], [2.906, 4.525, 7.798], [2.839, 4.42, 11.784], [0.042, 10.028, 5.87], [8.936, 3.161, 11.487], [1.721, 9.783, 12.324], [6.75, 5.894, 5.141], [3.093, 5.568, 8.992], [6.122, 9.357, 11.903], [1.043, 8.726, 6.076], [5.481, 8.199, 9.624], [2.514, 9.02, 5.517], [9.442, 9.755, 8.202], [0.554, 1.636, 9.412], [4.476, 9.098, 7.421], [1.816, 7.088, 12.038], [7.927, 3.803, 6.455], [3.773, 9.84, 10.757], [8.487, 1.21, 6.652], [9.903, 4.11, 10.573], [1.877, 1.011, 10.12], [0.017, 8.71, 8.826], [0.181, 4.997, 11.712], [3.513, 2.834, 5.861], [2.674, 0.326, 11.381], [9.16, 1.506, 11.614], [0.571, 7.324, 5.416], [4.574, 1.642, 6.234], [4.758, 7.742, 8.255], [4.336, 4.002, 11.079], [9.768, 1.004, 10.2], [5.935, 0.369, 9.767], [6.549, 7.853, 16.0], [0.358, 5.767, 5.855], [0.478, 3.219, 9.746], [0.758, 8.937, 10.222], [5.62, 6.753, 7.317], [9.351, 6.058, 8.381], [10.132, 8.224, 12.725], [9.027, 4.957, 9.525], [4.083, 9.208, 5.84], [4.364, 5.19, 9.936], [1.707, 5.541, 11.449], [9.804, 0.37, 7.074], [9.612, 7.416, 9.167], [4.896, 7.964, 5.115], [0.142, 5.61, 7.476], [4.504, 1.344, 7.839], [7.71, 0.9, 11.868], [1.732, 5.704, 9.841], [0.369, 1.413, 7.778], [4.37, 0.25, 5.416], [6.377, 3.651, 16.976], [9.456, 5.36, 5.12], [3.888, 4.792, 14.935], [3.315, 7.041, 8.421], [0.87, 8.46, 11.754], [6.842, -0.041, 12.86], [8.207, 6.273, 7.267], [3.06, 4.377, 6.174], [7.349, 2.369, 6.863], [9.838, 5.945, 16.245], [9.999, 5.003, 23.507], [6.502, 7.81, 23.563], [2.967, 9.221, 16.698], [1.252, 8.961, 23.132], [10.001, 10.253, 23.508], [8.249, 3.711, 23.136], [0.778, 5.838, 17.839], [1.251, 7.491, 21.741], [1.249, 4.967, 21.549], [2.999, 5.004, 23.503], [6.826, 8.788, 18.874], [2.234, 3.889, 17.526], [3.001, 1.128, 22.033], [8.736, 5.404, 14.625], [8.252, 8.96, 23.136], [6.497, 2.561, 23.564], [6.5, 1.124, 22.038], [1.25, 3.711, 23.131], [8.248, 2.24, 21.75], [6.595, 0.743, 19.91], [3.001, 6.378, 22.033], [6.656, 7.08, 17.797], [4.759, 10.217, 21.55], [6.419, 5.83, 19.726], [3.001, 7.814, 23.558], [4.756, 4.968, 21.551], [4.751, 3.711, 23.133], [1.177, 1.313, 17.813], [10.321, 3.833, 16.241], [8.274, 10.169, 19.422], [8.251, 7.49, 21.747], [3.015, 2.264, 15.644], [2.74, 6.237, 19.825], [8.25, 4.964, 21.553], [2.053, 4.227, 15.55], [5.036, 6.468, 15.226], [3.234, 2.196, 17.956], [4.753, 7.492, 21.745], [9.998, 1.125, 22.036], [10.252, 6.161, 19.995], [10.204, 3.444, 19.05], [10.266, 9.02, 19.234], [3.126, 3.59, 19.683], [8.25, 10.215, 21.553], [1.095, 7.524, 18.884], [6.5, 5.001, 23.51], [8.497, 6.297, 17.775], [7.804, 3.346, 17.744], [4.659, 6.64, 17.923], [1.249, 10.217, 21.549], [9.699, 2.259, 17.402], [10.004, 7.813, 23.559], [1.166, 0.085, 19.432], [4.754, 8.961, 23.134], [1.248, 2.24, 21.742], [1.324, 4.557, 19.356], [1.338, 8.123, 16.984], [9.594, 7.777, 15.494], [4.196, 0.293, 17.431], [6.502, 6.375, 22.037], [4.751, 2.242, 21.744], [10.0, 6.376, 22.035], [6.501, 10.251, 23.512], [3.002, 10.254, 23.502], [5.895, 0.861, 13.797], [2.998, 2.564, 23.557], [1.111, 5.948, 15.102], [4.494, 5.14, 19.305], [1.86, 10.031, 15.339], [10.001, 2.563, 23.56], [6.016, 6.632, 13.644], [4.853, 9.932, 19.384], [7.302, 0.542, 15.719], [5.094, 3.485, 18.039], [9.513, 3.448, 14.076], [7.771, 9.723, 13.96], [3.025, 0.993, 19.804], [9.897, 0.955, 19.946], [3.612, 7.919, 15.377], [8.0, 7.469, 13.967], [1.541, 1.201, 14.038], [9.057, 1.761, 15.466], [2.585, 9.047, 18.943], [1.064, 8.029, 14.632], [8.47, 0.556, 17.665], [6.197, 2.571, 15.785], [8.496, 4.818, 19.377], [6.313, 5.194, 16.486], [10.132, 1.373, 12.866], [4.68, 2.716, 14.063], [1.154, 3.343, 14.007]]}, "notes_on_the_results": {"known_limit": "Where our DFT code holds a lanthanide's 4f shell in the core, it uses pslibrary's PAW files with an added f projector. That projector was set by agreement with VASP, so a repeat in VASP isn't wholly independent. "}, "run_times": ["melt and quench of 2 cells with the learned potential PET-MAD, 64 runs (164 atoms): 2,140 to 5,360 s each on 4 vCPUs (AMD EPYC, Intel Xeon).", "r²SCAN relaxation in our DFT code, 128 runs (164 atoms): 125 to 1,209 s each on 16 vCPUs (AMD EPYC, Intel Xeon).", "HSE06 single point in our DFT code, 4 runs (164 atoms): 485 to 1,834 s each on 16 vCPUs (AMD EPYC, Intel Xeon)."]}